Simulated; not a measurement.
{"material": "amorphous Hf₂Y₂O₇ on 4H-SiC", "family": "amorphous insulators on GaN and silicon carbide", "design": {"channel": "4H-SiC", "host": "Y", "guest": "Hf", "share": 0.5, "nitrogen": 0}, "what": "one cell of amorphous Hf₂Y₂O₇", "formula": "Hf18Y18O63", "method": "Quenched from the melt with the learned potential PET-MAD, which also gave the vibrations, and relaxed with its cell in r²SCAN (our DFT code). The gap with vibrations is from one snapshot, so its difference from the gap at rest is noisy. A gap is at Γ. It passes over one filled level for every 20 anions, and up to as many empty ones that are spread over fewer than ten atoms. The optical permittivity is from r²SCAN in VASP.", "check_against_measurements": {"summary": "Barriers for holes were compared with 18 photoemission values from three groups, mostly of simple oxides on GaN. A change of insulator within one group's values was 0.63 eV off, against 1.03 eV for predicting no change, but among the metal oxides alone it was hardly better than predicting no change. Barriers for electrons failed the same check (1.6 eV off, no better than no change), and oxynitrides, the interface's own dipole and the other properties are unchecked.", "properties": {"barrier for holes": {"bar": "missed, with an error in a change of 0.63 eV, where 0.5 was allowed and predicting no change gives 1.03", "least_change_taken_as_resolved": "0.65 eV"}}, "failed": {"barrier for electrons": "an error in a change of 1.63 eV, against a bar of 0.50 and 1.60 for predicting no change"}}, "known_limit": "Against 12 measured cases on GaN and SiC, ten of this method's conduction edges were within about 0.8 eV, as often high as low. MgO's was about 3 eV too low, and that of an oxide of Al and Ti 1.5 eV too high. So a change in the barrier for electrons between insulators was no better than predicting none.", "caveats": ["By our own rule, a cell is partly crystallised if its cations' strongest Bragg peak is over half a perfect crystal's. Glassy ones have 0.15 to 0.4 of it, and some lie between.", "The hybrid's gaps of these glasses can miss those of real films by about 2 eV either way. Silica's is 9.9 eV against a measured 8.9 (Afanas'ev and Stesmans, 2000), and MgO's barriers on GaN are 2.3 eV for holes and 0.1 for electrons, against a measured 1.2 and 2.8 (Supardan and colleagues, 2019)."], "quench_ps": 13.8, "partly_crystallised": false, "density_g_cm3": 6.857, "optical_permittivity_zz": 3.782, "gap_ev": {"r2scan": 4.388, "hse06": 5.415, "dielectric_dependent_pbe0": 6.292, "dielectric_dependent_pbe0_with_vibrations": 5.993}, "cations": {"Hf": {"anions_around": 5.889, "median_bond_angstrom": 2.092}, "Y": {"anions_around": 6.722, "median_bond_angstrom": 2.315}}, "largest_force_left_ev_angstrom": 0.045, "structure_from_learned_potential": {"lattice_angstrom": [[11.266, 0.0, 0.0], [0.0, 11.266, 0.0], [0.0, 0.0, 11.266]], "sites_fractional": [["Hf", 0.8827, 0.7945, 0.1032], ["Hf", 0.3867, 0.6517, 0.7908], ["Hf", 0.6348, 0.3268, 0.4241], ["Y", 0.403, 0.8917, 0.5097], ["Y", 0.1952, 0.1338, 0.7274], ["O", 0.1016, 0.0164, 0.2157], ["O", 0.8476, 0.6716, 0.4087], ["Hf", 0.9654, 0.6009, 0.2965], ["O", 0.2341, 0.027, 0.9507], ["O", 0.2617, 0.6223, 0.668], ["O", 0.2066, 0.353, 0.7299], ["O", 0.0904, 0.8165, 0.805], ["O", 0.2401, 0.656, 0.9004], ["Hf", 0.0976, 0.3465, 0.547], ["O", 0.7659, 0.1241, 0.7096], ["O", 0.5178, 0.0314, 0.1137], ["O", 0.2223, 0.7957, 0.0977], ["O", 0.5508, 0.7091, 0.8767], ["Y", 0.2175, 0.3051, 0.0633], ["O", 0.4485, 0.5117, 0.5375], ["Y", 0.4176, 0.0998, 0.9473], ["O", 0.9891, 0.9066, 0.011], ["Hf", 0.2155, 0.8513, 0.9322], ["O", 0.3232, 0.9894, 0.3479], ["Y", 0.3666, 0.3576, 0.6259], ["O", 0.5357, 0.4898, 0.0887], ["Y", 0.9002, 0.9162, 0.8282], ["Y", 0.027, 0.0994, 0.0518], ["O", 0.9751, 0.8121, 0.2662], ["O", 0.3744, 0.8457, 0.8472], ["O", 0.9881, 0.6471, 0.1153], ["O", 0.708, 0.7076, 0.1847], ["O", 0.093, 0.2489, 0.1912], ["O", 0.8829, 0.1349, 0.2008], ["O", 0.1452, 0.6286, 0.293], ["Y", 0.1836, 0.8441, 0.283], ["Y", 0.2964, 0.5943, 0.4229], ["O", 0.5719, 0.0328, 0.8612], ["O", 0.8423, 0.7296, 0.943], ["O", 0.4284, 0.2901, 0.0123], ["Y", 0.882, 0.5634, 0.5627], ["O", 0.831, 0.9743, 0.4399], ["O", 0.9876, 0.5542, 0.8504], ["O", 0.3074, 0.4384, 0.177], ["Hf", 0.7144, 0.6661, 0.8412], ["Hf", 0.4586, 0.3481, 0.1868], ["Y", 0.5656, 0.1444, 0.6839], ["O", 0.8963, 0.3352, 0.9053], ["Hf", 0.103, 0.6411, 0.7479], ["O", 0.2303, 0.2073, 0.5476], ["O", 0.6266, 0.3036, 0.7893], ["Hf", 0.7737, 0.2216, 0.8613], ["O", 0.113, 0.2191, 0.9125], ["O", 0.4507, 0.4857, 0.8106], ["O", 0.2546, 0.9591, 0.6335], ["O", 0.5814, 0.6919, 0.4022], ["O", 0.7117, 0.5078, 0.9237], ["Y", 0.1919, 0.1433, 0.3506], ["Y", 0.9278, 0.3042, 0.2954], ["Y", 0.8922, 0.1222, 0.5648], ["O", 0.3864, 0.1787, 0.7646], ["O", 0.7917, 0.9278, 0.1935], ["O", 0.0344, 0.4804, 0.6562], ["O", 0.7255, 0.845, 0.7794], ["O", 0.0165, 0.7177, 0.6099], ["Hf", 0.5627, 0.4018, 0.926], ["Y", 0.8938, 0.5055, 0.0135], ["Hf", 0.939, 0.9875, 0.3025], ["O", 0.8794, 0.4676, 0.2066], ["O", 0.5577, 0.9486, 0.3741], ["O", 0.076, 0.9641, 0.4325], ["O", 0.9884, 0.4606, 0.4212], ["O", 0.5508, 0.4489, 0.3112], ["O", 0.7288, 0.6243, 0.6724], ["O", 0.0027, 0.9934, 0.6754], ["O", 0.7868, 0.2454, 0.4312], ["O", 0.1149, 0.4475, 0.9988], ["O", 0.5836, 0.2166, 0.2692], ["Hf", 0.5893, 0.6051, 0.5525], ["Hf", 0.1089, 0.8769, 0.5822], ["Hf", 0.5493, 0.8766, 0.7809], ["Y", 0.7172, 0.8287, 0.3558], ["O", 0.839, 0.0774, 0.9513], ["O", 0.7024, 0.47, 0.5061], ["O", 0.2391, 0.4247, 0.48], ["O", 0.2434, 0.7808, 0.4665], ["O", 0.3949, 0.6617, 0.2468], ["O", 0.3483, 0.205, 0.2353], ["Hf", 0.4718, 0.0666, 0.2755], ["Hf", 0.5593, 0.6109, 0.2264], ["O", 0.6732, 0.2579, 0.0093], ["Hf", 0.0542, 0.3735, 0.8226], ["O", 0.5306, 0.9652, 0.631], ["Y", 0.7107, 0.0976, 0.1119], ["Y", 0.2101, 0.5984, 0.1033], ["O", 0.0254, 0.2138, 0.4361], ["O", 0.4878, 0.7332, 0.6498], ["O", 0.0059, 0.2477, 0.6834], ["O", 0.5184, 0.2549, 0.5308]]}, "structure_after_r2scan": {"lattice_angstrom": [[11.134, 0.219, -0.098], [0.219, 11.459, 0.001], [-0.098, 0.001, 11.054]], "sites_fractional": [["Hf", 0.9561, 0.7989, 0.0845], ["Hf", 0.3926, 0.6467, 0.7978], ["Hf", 0.6099, 0.348, 0.4484], ["Y", 0.4228, 0.8808, 0.5069], ["Y", 0.2125, 0.1142, 0.7213], ["O", 0.0958, 0.0103, 0.1991], ["O", 0.842, 0.6729, 0.4067], ["Hf", 0.9751, 0.6013, 0.3062], ["O", 0.2467, 0.0192, 0.9281], ["O", 0.267, 0.5955, 0.67], ["O", 0.191, 0.3127, 0.7137], ["O", 0.1055, 0.8174, 0.7698], ["O", 0.2329, 0.6593, 0.8975], ["Hf", 0.1068, 0.342, 0.5409], ["O", 0.7685, 0.1003, 0.7103], ["O", 0.528, 0.0436, 0.1274], ["O", 0.1658, 0.7978, 0.0859], ["O", 0.5671, 0.6879, 0.8635], ["Y", 0.211, 0.3144, 0.0706], ["O", 0.4702, 0.4945, 0.5568], ["Y", 0.4159, 0.1075, 0.9634], ["O", 0.0092, 0.9174, 0.9606], ["Hf", 0.2058, 0.8534, 0.9192], ["O", 0.3293, 0.9886, 0.3417], ["Y", 0.3764, 0.3611, 0.6625], ["O", 0.5351, 0.4881, 0.0951], ["Y", 0.8928, 0.95, 0.7966], ["Y", 0.0212, 0.1119, 0.0449], ["O", 0.99, 0.8017, 0.2697], ["O", 0.381, 0.8254, 0.8629], ["O", 0.0187, 0.6285, 0.121], ["O", 0.6499, 0.7283, 0.1904], ["O", 0.0768, 0.2529, 0.1848], ["O", 0.8691, 0.1305, 0.1969], ["O", 0.1561, 0.6242, 0.3135], ["Y", 0.1992, 0.8384, 0.2837], ["Y", 0.2928, 0.5895, 0.4594], ["O", 0.5704, 0.0194, 0.8846], ["O", 0.8346, 0.7054, 0.0031], ["O", 0.429, 0.2967, 0.0172], ["Y", 0.8834, 0.5671, 0.5743], ["O", 0.83, 0.9783, 0.4301], ["O", 0.9309, 0.6049, 0.8102], ["O", 0.2966, 0.4439, 0.1823], ["Hf", 0.7478, 0.6637, 0.8476], ["Hf", 0.4528, 0.3553, 0.1938], ["Y", 0.5681, 0.1292, 0.6941], ["O", 0.9114, 0.3299, 0.9393], ["Hf", 0.1013, 0.6354, 0.7458], ["O", 0.2179, 0.1866, 0.5324], ["O", 0.6328, 0.304, 0.7775], ["Hf", 0.7944, 0.2388, 0.8366], ["O", 0.1288, 0.2164, 0.9142], ["O", 0.4429, 0.4753, 0.8248], ["O", 0.2711, 0.9493, 0.6324], ["O", 0.5499, 0.7077, 0.4095], ["O", 0.721, 0.499, 0.9176], ["Y", 0.1828, 0.1336, 0.3423], ["Y", 0.9041, 0.3052, 0.2927], ["Y", 0.8786, 0.1315, 0.5496], ["O", 0.3934, 0.1786, 0.7742], ["O", 0.823, 0.9119, 0.1603], ["O", 0.048, 0.4737, 0.6689], ["O", 0.7366, 0.8433, 0.8149], ["O", 0.0397, 0.7055, 0.5872], ["Hf", 0.5762, 0.398, 0.9342], ["Y", 0.9025, 0.5086, 0.0218], ["Hf", 0.9384, 0.9798, 0.2933], ["O", 0.8785, 0.4776, 0.2119], ["O", 0.5674, 0.9601, 0.3835], ["O", 0.085, 0.9595, 0.4214], ["O", 0.993, 0.4612, 0.4286], ["O", 0.5231, 0.4671, 0.3258], ["O", 0.729, 0.657, 0.6635], ["O", 0.0188, 0.0128, 0.6587], ["O", 0.7664, 0.2593, 0.4353], ["O", 0.112, 0.4578, 0.9647], ["O", 0.5567, 0.2393, 0.2994], ["Hf", 0.5908, 0.6132, 0.5559], ["Hf", 0.1232, 0.8727, 0.5786], ["Hf", 0.5523, 0.8637, 0.8006], ["Y", 0.7118, 0.8224, 0.3419], ["O", 0.8527, 0.0909, 0.9312], ["O", 0.7098, 0.4806, 0.5135], ["O", 0.2507, 0.4125, 0.4903], ["O", 0.2562, 0.7814, 0.4708], ["O", 0.3655, 0.6944, 0.2144], ["O", 0.3348, 0.2032, 0.2182], ["Hf", 0.4749, 0.0801, 0.2881], ["Hf", 0.5278, 0.6239, 0.2257], ["O", 0.6796, 0.2526, 0.9986], ["Hf", 0.0504, 0.3562, 0.8227], ["O", 0.5396, 0.9499, 0.6468], ["Y", 0.7158, 0.0747, 0.0741], ["Y", 0.2148, 0.6056, 0.1049], ["O", 0.0131, 0.2186, 0.4332], ["O", 0.4724, 0.7273, 0.6511], ["O", 0.9308, 0.2703, 0.707], ["O", 0.5107, 0.2529, 0.5529]]}, "run_times": ["r²SCAN and HSE06 on the channel's crystal in our DFT code (8 atoms): 8 s on 16 vCPUs (Intel Xeon).", "melt, quench and vibrations of the glass with PET-MAD, 6 runs (99 atoms): 831 to 927 s each on 4 vCPUs (Intel Xeon).", "r²SCAN relaxation of the glass in our DFT code, 6 runs (99 atoms): 112 to 301 s each on 16 vCPUs (AMD EPYC, Intel Xeon).", "levels of the glass in our DFT code, once with HSE06 and twice with dielectric-dependent PBE0, 6 runs (99 atoms): 342 to 863 s each on 16 vCPUs (AMD EPYC, Intel Xeon).", "melt and quench of the insulator on the channel with PET-MAD, 10 runs (268 atoms): 1,264 to 1,493 s each on 16 vCPUs (AMD EPYC).", "r²SCAN relaxation of the stack in our DFT code, 10 runs (364 atoms): 239 to 1,013 s each on 16 vCPUs (AMD EPYC, Intel Xeon)."]}